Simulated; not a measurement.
{"formula": "SrCu2SiS4", "space_group": "I-42m", "property": "second-order optical susceptibility", "method": {"name": "r²SCAN perturbation theory to third order, for the electrons at low frequency with the ions held", "program": "The DFT code for the response for the crystal's structure, with our own scripts for the figures over directions", "known_error": "In our tests on 17 crystals with gaps over 1.5 eV in r²SCAN, a main entry was typically 15% from the one measured with infrared light and at worst 3 times it, in NaNO₂, and small entries were far rougher."}, "notes": ["The response has local fields but no excitons, and keeps r²SCAN's own gap, which is about 1.7 eV on its k-mesh, though a mesh can miss the band edges.", "d is half of χ⁽²⁾, in Voigt's notation with x, y and z along a, b and c. Symmetry, and Kleinman's at low frequency, gives the entries that aren't listed, and all change sign in the inverted crystal.", "A powder's d is Kurtz and Perry's root mean square over orientations, which ignores phase matching. The largest d is a size, without its sign.", "Miller's ratio is the powder's d over the cube of the mean linear susceptibility.", "Copper's filled 3d levels lie too high in r²SCAN, which often makes the gap far too narrow, so the electrons' response may be several times too large.", "The remaining notes are on the crystal's structure and ground state.", "r²SCAN puts Cu's and Ag's filled d levels too high, so such a compound's gap is typically 0.6 to 1.1 eV too narrow, and can close."], "structure": {"cell": {"a": 6.21, "c": 8.189}, "sites": [["Sr", "2a", 0, 0, 0], ["Cu", "4d", 0, 0.5, 0.25], ["Si", "2b", 0, 0, 0.5], ["S", "8i", 0.1953, 0.1953, 0.3467]], "relaxed_in": "r²SCAN", "starting_structure": "a calculated one from the Alexandria database"}, "values": {"powder_d_pm_per_V": 0.61, "largest_d_with_pump_and_harmonic_polarised_alike_pm_per_V": 0.84, "light_polarised_for_that_d": "at θ = 55° from z and φ = 45° from x", "d_pm_per_V": {"d14": -0.72}, "refractive_indices_for_light_polarised": {"across c": 2.583, "along c": 2.366}, "miller_ratio_pm_per_V": 0.004}, "ground_state": {"method": "r²SCAN", "program": "dft", "energy_above_hull_meV_per_atom": 31, "magnetic_order": "none"}, "notes_on_the_results": {"notes": ["The structure was relaxed with older ones, and in this build has forces of up to 0.03 eV/Å."]}, "run_times": {"this_property": ["r²SCAN DFPT Raman tensors and χ⁽²⁾ with their ground state (8 atoms, 4×4×4 k-mesh, further k-points of its own for the field's response): 2.8 min on 16 vCPUs (Intel Xeon)."]}}